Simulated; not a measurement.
{"formula": "MgTe2O5", "space_group": "Pbcn", "property": "the electronic and static permittivities, Born charges and optical vibrations at Γ", "method": {"name": "the dielectric response, starting from the crystal as relaxed in r²SCAN+D4", "program": "our DFT code", "run_in": "r²SCAN+D4", "as_run": ["Our DFT code calculated the response to a field by perturbation theory in r²SCAN, and the vibrations at Γ from displacements in r²SCAN+D4, for the relaxed crystal."], "by_quantity": ["birefringence: r²SCAN, of the electrons alone, at long wavelengths; in size", "electronic permittivity: r²SCAN", "refractive index: r²SCAN, of the electrons alone, at long wavelengths"], "in_general": "Perturbation theory gives the electronic permittivity and, except in most magnets, the Born charges. Where it can't take the ground state's functional, another stands in. Harmonic vibrations give the ions' part. Against measurements, r²SCAN's electronic permittivity was typically 5% off (HSE06's 2%), at worst 31% high or 66% low, and the top frequency 3%. Across 120 crystals, r²SCAN's static permittivity was typically 4% off below 20, and 21% above. Our DFT code gives the electrons' response and force constants. A repeat uses VASP. Our own scripts take slopes where runs give only forces or Berry phases, impose symmetry and sum rules, find the modes, and apply Gonze and Lee's formulas."}, "notes": ["Our DFT code calculated the response to a field by perturbation theory in r²SCAN, and the vibrations at Γ from displacements in r²SCAN+D4, for the relaxed crystal."], "structure": {"cell": {"a": 7.257, "b": 10.643, "c": 5.957}, "sites": [["Mg", "4c", 0, 0.057, 0.25], ["Te", "8d", 0.134, 0.3453, 0.0073], ["O", "4c", 0, 0.4381, 0.25], ["O", "8d", 0.1485, 0.066, 0.5504], ["O", "8d", 0.1901, 0.2046, 0.183]], "relaxed_in": "r²SCAN+D4", "starting_structure": "a measured one from the Crystallography Open Database"}, "values": {"electronic_permittivity": "4.2 (in r²SCAN)", "static_permittivity": 14.7, "refractive_index": "2.05 (in r²SCAN)", "birefringence": "0.141 (in r²SCAN)", "lowest_optical_vibration_at_Γ_in_cm⁻¹": 41, "highest_vibration_at_Γ_without_the_longitudinal_shift_in_cm⁻¹": 824, "highest_vibration_at_Γ_with_the_longitudinal_shift_in_cm⁻¹": 824}, "notes_on_the_results": {"notes": ["Electronic permittivity ε∞, with the ions held: 4.00 along a, 4.02 along b and 4.58 along c, with a mean of 4.20. Well below the gap and above the vibrations, the mean gives a refractive index of 2.050, and the birefringence is 0.141.", "Born charges in e, as means over directions: Mg +2.36 (principal values +1.98, +2.48 and +2.61), Te +4.01 (principal values +2.52, +3.62 and +5.90), O1 −2.62 (principal values −4.46, −2.29 and −1.10), O2 −1.76 (principal values −2.66, −1.61 and −1.01), O3 −2.12 (principal values −3.91, −1.35 and −1.12).", "Static permittivity, with the ions free and the cell held: 20.8 along a, 8.47 along b and 14.9 along c, with a mean of 14.7. Of the 10.5 that the ions add to the mean, 2.27 comes from the vibration at 62 cm⁻¹ (kinetic energy 86% Te and 13% O), 1.60 from that at 161 cm⁻¹ (59% O and 40% Te) and 1.49 from that at 94 cm⁻¹ (69% Te and 22% O). The polar vibrations' mean frequency, weighted by what each adds and taken over inverse squares, is 110 cm⁻¹.", "Optical vibrations at Γ, without the longitudinal shift, run from 41 to 824 cm⁻¹, and number 93. The lowest one's kinetic energy is 79% Te and 20% O, and the highest one's 92% O. With the field that a long polar wave brings, the polar vibrations reach 812 cm⁻¹ at most, so the highest frequency is still the 824 of one that isn't polar."]}, "run_times": {"this_calculation": ["Our DFT code, r²SCAN+D4 finite-difference Γ-point phonons with their ground state (32 atoms, 36 k-points): 7.8 min on 16 vCPUs (Intel Xeon).", "Our DFT code, r²SCAN DFPT permittivity and Born charges with their ground state (32 atoms, 36 k-points, further k-points of its own for the field's response): 39 s on 16 vCPUs (AMD EPYC).", "Together these used 2.2 vCPU-hours."]}}